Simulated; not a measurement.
{"series": "AlN with n Ca on cation sites and n Hf on cation sites, in a cell of 48 formula units, as a film at +3% strain", "what_changes": "the number n", "about": "These values are gathered from the members' own records, and the series may have further members that aren't given here. A pair of members is compared in the methods that have both. The methods disagree on it if two put it in opposite orders, each by more than any stated margin, and it's otherwise too close to tell if one is within that margin. Signs are counted likewise. A percentage is null where the mean size is within the margin. Agreement between methods doesn't show that they're right.", "quantities": [{"quantity": "the wurtzite phase's gap, in eV", "methods_and_checks": ["DFT, from structures that the learned potential PET-MAD proposed. Each semilocal functional has its own relaxations, and any other method is a single point on those of r²SCAN+rVV10. A film is a bulk cell, strained from its own composition's stress-free wurtzite phase. The gap counts a defect's level. The nearest checks against measurements follow. The HSE06 gap, against AlScN, AlBN, AlYN and ZnMgO films: 12% off on 13 values (mark 10%); the changes are 39% off; 7 of 8 go the right way. This missed our marks."], "members": [{"member": "n = 0 (Al48N48)", "r²SCAN+rVV10": 4.26, "r²SCAN": 4.27, "PBEsol": 3.51, "LDA": 3.8, "HSE06": 4.99, "G₀W₀@r²SCAN": 5.73}, {"member": "n = 4 (Al40Ca4Hf4N48)", "r²SCAN+rVV10": 2.92, "r²SCAN": 2.94, "PBEsol": 2.5, "LDA": 2.47, "HSE06": 3.73}, {"member": "n = 8 (Al32Ca8Hf8N48)", "r²SCAN+rVV10": 2.04, "r²SCAN": 2.08, "PBEsol": 1.65, "LDA": 1.57, "HSE06": 2.83}], "agreement": {"margin": 0.03, "all methods": {"on_each_member's_sign": {"agree": 3, "disagree": 0}, "on_each_pair's_order": {"agree": 3, "disagree": 0}}, "r²SCAN against r²SCAN+rVV10": {"on_each_member's_sign": {"agree": 3, "disagree": 0}, "on_each_pair's_order": {"agree": 3, "disagree": 0}, "mean_difference": 0.0233, "mean_absolute_difference_as_percent_of_the_mean_size": 0.8, "mean_absolute_difference_in_changes_between_members_as_percent_of_their_mean_size": 1.4}, "PBEsol against r²SCAN+rVV10": {"on_each_member's_sign": {"agree": 3, "disagree": 0}, "on_each_pair's_order": {"agree": 3, "disagree": 0}, "mean_difference": -0.52, "mean_absolute_difference_as_percent_of_the_mean_size": 16.9, "mean_absolute_difference_in_changes_between_members_as_percent_of_their_mean_size": 16.2}, "LDA against r²SCAN+rVV10": {"on_each_member's_sign": {"agree": 3, "disagree": 0}, "on_each_pair's_order": {"agree": 3, "disagree": 0}, "mean_difference": -0.46, "mean_absolute_difference_as_percent_of_the_mean_size": 15.0, "mean_absolute_difference_in_changes_between_members_as_percent_of_their_mean_size": 0.9}, "HSE06 against r²SCAN+rVV10": {"on_each_member's_sign": {"agree": 3, "disagree": 0}, "on_each_pair's_order": {"agree": 3, "disagree": 0}, "mean_difference": 0.777, "mean_absolute_difference_as_percent_of_the_mean_size": 25.3, "mean_absolute_difference_in_changes_between_members_as_percent_of_their_mean_size": 3.6}}}, {"quantity": "the barrier to uniform reversal by the layered hexagonal structure, in meV per formula unit", "methods_and_checks": ["DFT, from structures that the learned potential PET-MAD proposed. Each semilocal functional has its own relaxations, and any other method is a single point on those of r²SCAN+rVV10. A film is a bulk cell, strained from its own composition's stress-free wurtzite phase. A barrier is its top over the starting state, so it leaves out the larger climb from any lower structure on the way. Barriers have no measured values. The nearest checks against measurements follow, for r²SCAN+rVV10. The steepest slope of a uniform reversal's energy against its polarisation, in stress-free cells, against alloy films' coercive fields: 4.0 times as large on 9 values (mark 50%). This missed our marks. In clamped AlScN it's 6 times. Films switch by nuclei and moving walls. That slope's relative changes, against those of coercive fields: the changes are 39% off; 12 of 14 go the right way. This met our marks."], "members": [{"member": "n = 0 (Al48N48)", "r²SCAN+rVV10": 212.6, "r²SCAN": 221.2, "PBEsol": 183.5, "LDA": 182.8, "HSE06": 211.9, "RPA@r²SCAN": 219.0}, {"member": "n = 4 (Al40Ca4Hf4N48)", "r²SCAN+rVV10": 179.5, "r²SCAN": 187.8, "PBEsol": 143.4, "LDA": 139.9, "HSE06": 181.1}, {"member": "n = 8 (Al32Ca8Hf8N48)", "r²SCAN+rVV10": 150.1, "r²SCAN": 160.6, "PBEsol": 115.7, "LDA": 109.1, "HSE06": 155.9}], "agreement": {"margin": 2.0, "all methods": {"on_each_member's_sign": {"agree": 3, "disagree": 0}, "on_each_pair's_order": {"agree": 3, "disagree": 0}}, "r²SCAN against r²SCAN+rVV10": {"on_each_member's_sign": {"agree": 3, "disagree": 0}, "on_each_pair's_order": {"agree": 3, "disagree": 0}, "mean_difference": 9.13, "mean_absolute_difference_as_percent_of_the_mean_size": 5.1, "mean_absolute_difference_in_changes_between_members_as_percent_of_their_mean_size": 3.5}, "PBEsol against r²SCAN+rVV10": {"on_each_member's_sign": {"agree": 3, "disagree": 0}, "on_each_pair's_order": {"agree": 3, "disagree": 0}, "mean_difference": -33.2, "mean_absolute_difference_as_percent_of_the_mean_size": 18.4, "mean_absolute_difference_in_changes_between_members_as_percent_of_their_mean_size": 11.2}, "LDA against r²SCAN+rVV10": {"on_each_member's_sign": {"agree": 3, "disagree": 0}, "on_each_pair's_order": {"agree": 3, "disagree": 0}, "mean_difference": -36.8, "mean_absolute_difference_as_percent_of_the_mean_size": 20.4, "mean_absolute_difference_in_changes_between_members_as_percent_of_their_mean_size": 17.9}, "HSE06 against r²SCAN+rVV10": {"on_each_member's_sign": {"agree": 3, "disagree": 0}, "on_each_pair's_order": {"agree": 3, "disagree": 0}, "mean_difference": 2.23, "mean_absolute_difference_as_percent_of_the_mean_size": 1.5, "mean_absolute_difference_in_changes_between_members_as_percent_of_their_mean_size": 10.4}}}, {"quantity": "the barrier on the lowest free path found, in meV per formula unit", "methods_and_checks": ["DFT, from structures that the learned potential PET-MAD proposed. Each semilocal functional has its own relaxations, and any other method is a single point on those of r²SCAN+rVV10. A film is a bulk cell, strained from its own composition's stress-free wurtzite phase. A barrier is its top over the starting state, so it leaves out the larger climb from any lower structure on the way. On a free path the rows of atoms needn't reverse in step, so its barrier depends on the cell's size. The main method is r²SCAN+rVV10. The other methods have only the saddle that is highest in the main one. Barriers have no measured values. The nearest checks against measurements follow, for r²SCAN+rVV10. The steepest slope of a uniform reversal's energy against its polarisation, in stress-free cells, against alloy films' coercive fields: 4.0 times as large on 9 values (mark 50%). This missed our marks. In clamped AlScN it's 6 times. Films switch by nuclei and moving walls. That slope's relative changes, against those of coercive fields: the changes are 39% off; 12 of 14 go the right way. This met our marks."], "members": [{"member": "n = 0 (Al48N48)", "r²SCAN+rVV10": 81.3, "r²SCAN": 78.8, "PBEsol": 78.1, "LDA": 80.9, "HSE06": 79.1}, {"member": "n = 4 (Al40Ca4Hf4N48)", "r²SCAN+rVV10": 60.4, "r²SCAN": 58.5, "PBEsol": 56.8, "LDA": 58.6, "HSE06": 57.8}, {"member": "n = 8 (Al32Ca8Hf8N48)", "r²SCAN+rVV10": 36.7, "r²SCAN": 36.7, "PBEsol": 32.8, "LDA": 32.2, "HSE06": 35.8}], "agreement": {"margin": 2.0, "all methods": {"on_each_member's_sign": {"agree": 3, "disagree": 0}, "on_each_pair's_order": {"agree": 3, "disagree": 0}}, "r²SCAN against r²SCAN+rVV10": {"on_each_member's_sign": {"agree": 3, "disagree": 0}, "on_each_pair's_order": {"agree": 3, "disagree": 0}, "mean_difference": -1.47, "mean_absolute_difference_as_percent_of_the_mean_size": 2.5, "mean_absolute_difference_in_changes_between_members_as_percent_of_their_mean_size": 5.6}, "PBEsol against r²SCAN+rVV10": {"on_each_member's_sign": {"agree": 3, "disagree": 0}, "on_each_pair's_order": {"agree": 3, "disagree": 0}, "mean_difference": -3.57, "mean_absolute_difference_as_percent_of_the_mean_size": 6.0, "mean_absolute_difference_in_changes_between_members_as_percent_of_their_mean_size": 1.6}, "LDA against r²SCAN+rVV10": {"on_each_member's_sign": {"agree": 3, "disagree": 0}, "on_each_pair's_order": {"agree": 3, "disagree": 0}, "mean_difference": -2.23, "mean_absolute_difference_as_percent_of_the_mean_size": 3.8, "mean_absolute_difference_in_changes_between_members_as_percent_of_their_mean_size": 9.2}, "HSE06 against r²SCAN+rVV10": {"on_each_member's_sign": {"agree": 3, "disagree": 0}, "on_each_pair's_order": {"agree": 3, "disagree": 0}, "mean_difference": -1.9, "mean_absolute_difference_as_percent_of_the_mean_size": 3.2, "mean_absolute_difference_in_changes_between_members_as_percent_of_their_mean_size": 3.8}}}, {"quantity": "the polarisation that reverses by the layered hexagonal structure, in μC/cm²", "methods_and_checks": ["DFT, from structures that the learned potential PET-MAD proposed. Each semilocal functional has its own relaxations, and any other method is a single point on those of r²SCAN+rVV10. A film is a bulk cell, strained from its own composition's stress-free wurtzite phase. The nearest checks against measurements follow, for r²SCAN+rVV10. The polarisation, against the remanent one of AlScN, AlBN, AlYN, AlGdN, GaScN and ZnMgO films: 7% off on 15 values (mark 10%); the changes are 37% off; 6 of 6 go the right way. This met our marks."], "members": [{"member": "n = 0 (Al48N48)", "r²SCAN+rVV10": 121.0, "r²SCAN": 120.8, "PBEsol": 119.1, "LDA": 120.9}, {"member": "n = 4 (Al40Ca4Hf4N48)", "r²SCAN+rVV10": 105.8, "r²SCAN": 106.3, "PBEsol": 103.4, "LDA": 104.2}, {"member": "n = 8 (Al32Ca8Hf8N48)", "r²SCAN+rVV10": 94.7, "r²SCAN": 95.5, "PBEsol": 92.3, "LDA": 92.3}], "agreement": {"margin": 0.3, "all methods": {"on_each_member's_sign": {"agree": 3, "disagree": 0}, "on_each_pair's_order": {"agree": 3, "disagree": 0}}, "r²SCAN against r²SCAN+rVV10": {"on_each_member's_sign": {"agree": 3, "disagree": 0}, "on_each_pair's_order": {"agree": 3, "disagree": 0}, "mean_difference": 0.367, "mean_absolute_difference_as_percent_of_the_mean_size": 0.5, "mean_absolute_difference_in_changes_between_members_as_percent_of_their_mean_size": 3.8}, "PBEsol against r²SCAN+rVV10": {"on_each_member's_sign": {"agree": 3, "disagree": 0}, "on_each_pair's_order": {"agree": 3, "disagree": 0}, "mean_difference": -2.23, "mean_absolute_difference_as_percent_of_the_mean_size": 2.1, "mean_absolute_difference_in_changes_between_members_as_percent_of_their_mean_size": 1.9}, "LDA against r²SCAN+rVV10": {"on_each_member's_sign": {"agree": 3, "disagree": 0}, "on_each_pair's_order": {"agree": 3, "disagree": 0}, "mean_difference": -1.37, "mean_absolute_difference_as_percent_of_the_mean_size": 1.3, "mean_absolute_difference_in_changes_between_members_as_percent_of_their_mean_size": 8.7}}}]}